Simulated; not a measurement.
{"formula": "Pd3CuAl4", "space_group": "P4/mmm", "property": "plasma frequency and Fermi velocity", "method": {"name": "r²SCAN", "program": "The DFT code and BoltzTraP2 26.3.1", "known_error": "In our tests on 28 metals, its plasma frequencies missed the measured ones by 13% in the median and were mostly too high, most of all in the magnets Fe and FeSn, at 1.7 and 2.6 times the measured."}, "notes": ["BoltzTraP2 interpolated the bands from 1156 irreducible k-points. The sums over the Fermi surface are at 300 K, without spin–orbit coupling. The plasma frequency is Drude's, unscreened. All electrons are taken to have one mean free path λ, which isn't calculated. Correlations that make electrons heavier are left out."], "caution": "The crystal's structure or ground state is in some doubt; see the notes after the results.", "structure": {"cell": {"a": 3.034, "c": 12.077}, "sites": [["Pd", "1a", 0, 0, 0], ["Pd", "2g", 0, 0, 0.2568], ["Cu", "1b", 0, 0, 0.5], ["Al", "2h", 0.5, 0.5, 0.1269], ["Al", "2h", 0.5, 0.5, 0.38]], "relaxed_in": "r²SCAN", "starting_structure": "a calculated one from the Alexandria database"}, "values": {"plasma_frequency_eV": 6.94, "rms_fermi_velocity_1e5_m_per_s": 9.97, "resistivity_times_mean_free_path_1e-16_ohm_m2": 10.3, "lowest_plasma_frequency_eV": 6.47, "highest_plasma_frequency_eV": 7.16, "resistivity_times_mean_free_path_along_best_axis_1e-16_ohm_m2": 9.73, "resistivity_times_mean_free_path_along_worst_axis_1e-16_ohm_m2": 11.8}, "ground_state": {"method": "r²SCAN", "program": "dft", "energy_above_hull_meV_per_atom": 27, "magnetic_order": "none"}, "notes_on_the_results": {"notes": ["The plasma frequency is 7.16 eV in the ab plane and 6.47 along c, with a root mean square of 6.94. On their own k-mesh, these sums have 0.26 states per eV and atom at the Fermi level.", "The resistivity times λ is 9.73 × 10⁻¹⁶ Ω m² in the ab plane and 11.8 along c, with a harmonic mean of 10.3.", "The remaining notes are on the crystal's structure and ground state.", "Another structure of this formula, one built by analogy with a form of Pd₃PtAl₄, in space group R3, lies 27 meV per atom below the crystal."]}, "run_times": {"this_property": ["r²SCAN single point with band energies, 2 runs (8 atoms, 392 k-points): 15 s (bands at 84 k-points) and 18 s (bands at 180 k-points) on 4 vCPUs (AMD EPYC).", "r²SCAN single point with band energies, 5 runs (8 atoms, 392 k-points): from 6 s (bands at 320 k-points) to 16 s (bands at 1,156 k-points) on 16 vCPUs (AMD EPYC), summing to 45 s.", "BoltzTraP2, band interpolation and Boltzmann transport, 4 runs (8 atoms, 4 bands): from 10 s (432 irreducible k-points) to 19 s (1,156 irreducible k-points) on 4 vCPUs (Intel Xeon), summing to 51 s.", "Together these used 18 vCPU-minutes."]}}